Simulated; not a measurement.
{"formula": "HfZrNiP", "space_group": "P2_1/m", "property": "orbital make-up of the electronic states", "method": {"name": "r²SCAN, with Löwdin's projections of the states", "program": "our DFT code", "known_error": "In our tests on 61 crystals, our DFT code and VASP agreed within 0.05 eV on a centre and 1 point on a share nine times in ten, but another choice of orbitals often changes a share by 10 to 60% of itself, and typically moves a centre by 0.1 eV, or by 0.3 for an early metal's d and 0.7 for a metal's p."}, "notes": ["Our DFT code projects the states on free atoms' orbitals, made orthogonal by Löwdin's method, and our own script averages over energy, so counts and shares are approximate.", "A shell's centre is the mean energy of the middle 80% of its filled states, over all its element's atoms, and its marks are the means around their 10% and 90% points. Its count includes its share of the bonds, so a formally empty shell has one too.", "Energies are from the Fermi level, and states are counted down to −12 eV, or −17 for Hf 5d, Zr 4d and P 3p. A shell may have gaps between its marks, so its centre is a mean and needn't be a level. Weight in a distant band can pull a mark far out, and the centre too.", "Densities of states are of both spins, and are converged to about 5%, except beside narrow peaks and in dips. Those at the Fermi level are averaged over about 0.1 eV, so beside a steep edge they take in its tail.", "The rest of the states lies in shells that aren't named, such as most elements' outer s, or in no orbital, as between the atoms. Most metals' empty p shells aren't projected on, so their neighbours' counts and shares take in part of that weight.", "These states are calculated without spin–orbit coupling, which would split Hf 5d."], "values": {"filled_shells": {"Hf 5d": {"electrons_per_atom": 3.1, "centre_eV": -2.37, "lower_mark_eV": -6.2, "upper_mark_eV": -0.5}, "Zr 4d": {"electrons_per_atom": 3.2, "centre_eV": -2.17, "lower_mark_eV": -6.2, "upper_mark_eV": -0.4}, "Ni 3d": {"electrons_per_atom": 8.8, "centre_eV": -2.45, "lower_mark_eV": -3.9, "upper_mark_eV": -1.2}, "P 3p": {"electrons_per_atom": 3.8, "centre_eV": -4.4, "lower_mark_eV": -6.2, "upper_mark_eV": -1.4}}, "states_at_the_fermi_level_per_eV_per_atom": 0.46, "mean_states_per_eV_per_atom_in_ranges_from_the_fermi_level": {"−1.5 to 0 eV": 0.77, "−0.3 to 0 eV": 0.53, "0 to 0.3 eV": 0.6, "0 to 1.5 eV": 0.49}, "shares_at_the_fermi_level_percent": {"Zr 4d": 36, "Hf 5d": 31, "Ni 3d": 18, "P 3p": 4, "the rest": 12}, "states_at_the_fermi_level_per_eV_per_atom_of_its_element": {"Hf 5d": 0.57, "Zr 4d": 0.66, "Ni 3d": 0.33, "P 3p": 0.066}}, "structure": {"cell": {"a": 5.189, "b": 3.606, "c": 7.446, "beta": 109.66}, "sites": [["Hf", "2e", 0.2212, 0.25, 0.4293], ["Zr", "2e", 0.7157, 0.25, 0.9257], ["Ni", "2e", 0.6479, 0.25, 0.2966], ["P", "2e", 0.1426, 0.25, 0.7869]], "relaxed_in": "r²SCAN", "starting_structure": "a calculated one, made by putting other elements into a structure from the Materials Project or the Crystallography Open Database and relaxing it with the learned potential PET-OMat"}, "ground_state": {"method": "r²SCAN", "program": "our DFT code", "energy_above_hull_meV_per_atom": 0, "magnetic_order": "none"}, "notes_on_the_results": {"notes": ["Within 1.5 eV of the Fermi level the density of states, per eV and atom and averaged over about 0.1 eV, is highest (1.00) at −0.75 eV. Within 1.5 eV of the Fermi level it is lowest (0.30) at the upper end of that range."]}, "run_times": {"this_property": ["Our DFT code, r²SCAN single point with density of states (8 atoms, 350 k-points, 2,520-point k-mesh for the density of states): 40 s on 16 vCPUs (AMD EPYC)."]}}